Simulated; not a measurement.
{"formula": "CsRu(SO4)2", "space_group": "C2/m", "property": "magnetic ordering temperature, exchange couplings and magnons", "method": {"name": "r²SCAN fit to collinear orders' energies, with a classical Monte Carlo", "program": "The DFT code and UppASD 6.0.2", "known_error": "On insulators in our tests, it came within a quarter of the measured ordering temperature for 8 of 17, and was mostly too high."}, "notes": ["These values belong to the calculated collinear order, which may well not be the real one, and another order would have others.", "The couplings are from the energies of collinear orders, with the relaxed crystal held. 10 runs were made, in cells of up to 24 atoms. The k-meshes have 54 to 60 points.", "The model leaves out anisotropy, which can hold a collinear order against a small gain.", "The Curie–Weiss temperature is much rougher than an ordering temperature, and can have the wrong sign where couplings compete.", "A coupling's neighbours are the number of such pairs that an atom of its first site has, on average.", "With the same couplings, quantum spins S would have mean-field and Curie–Weiss temperatures (S + 1)/S times as large as these classical ones.", "The remaining notes are on the crystal's structure and ground state.", "r²SCAN can choose the wrong magnetic order, or give one to a crystal that really has none."], "caution": "Some of these results are doubtful; see the notes after them.", "values": {"neel_temperature_K": null, "mean_field_temperature_K": 73, "curie_weiss_temperature_K": -76, "model_keeps_the_order": false, "magnon_bandwidth_meV": null, "mean_spins_with_what_they_induce_μB": {"Ru": 1.0}, "chief_couplings": [{"pair": "Ru–Ru", "distance_Å": 4.85, "neighbours": 4, "spins": "half opposed", "J_meV": -0.22}, {"pair": "Ru–Ru", "distance_Å": 5.22, "neighbours": 2, "spins": "opposed", "J_meV": -9.4}, {"pair": "Ru–Ru", "distance_Å": 8.65, "neighbours": 2, "spins": "parallel", "J_meV": -0.01}]}, "structure": {"cell": {"a": 8.177, "b": 5.218, "c": 8.652, "beta": 96.27}, "sites": [["Cs", "2a", 0, 0, 0], ["Ru", "2c", 0, 0, 0.5], ["S", "4i", 0.38, 0, 0.6783], ["O", "4i", 0.2536, 0, 0.5442], ["O", "4i", 0.3205, 0, 0.8299], ["O", "8j", 0.0098, 0.2696, 0.3318]], "relaxed_in": "r²SCAN", "starting_structure": "a calculated one from the Open Quantum Materials Database"}, "ground_state": {"method": "r²SCAN", "program": "dft", "energy_above_hull_meV_per_atom": 0, "magnetic_order": "antiferromagnetic"}, "notes_on_the_results": {"notes": ["They are fitted to E = −Σ J e·e over pairs of unit vectors, so a positive J favours parallel spins. There are 3 couplings, out to 8.7 Å, which take in those of longer bonds. The fit has no separate term for one bond within that reach, at 8.18 Å, so its coupling is either missing or taken in by others. The fit misses the energies by 0.00 meV per spin, where those energies span 19 meV per spin.", "All of one atom's couplings add up to: Ru +18.8 meV. In such a sum each counts as positive where it favours this order. In the model, parallel spins lie 19 meV per spin above this order, with the structure held.", "Cooled in UppASD, the model ends in a spiral or canted state, 0.03 meV per spin below this order. That gain is 0.3% of the cooled state's energy. In that state the Ru–Ru pairs at 4.85 Å that are opposed in this order have a mean cosine of +0.69, and the Ru–Ru pairs at 4.85 Å that are parallel in this order have a mean cosine of −0.69.", "In a classical Monte Carlo (UppASD) the cooled state orders at 3.6 K, against 73 K in mean field. Since that state isn't the collinear order that was calculated, only the mean-field figure, which is nearly the same for both, is given as a value. Its couplings of over a twentieth of the strongest join the spins only into chains. The Monte Carlo's figure then rests on what little holds the order together, and on the shape of the sample that was simulated, so it isn't given as a value. Whether and where the real crystal orders would also depend on quantum fluctuations and on the anisotropy, which is left out.", "The remaining notes are on the crystal's structure and ground state.", "Without a U, the gap in r²SCAN of a compound with moments on an open d shell can be several times too narrow.", "The ground state leaves out spin–orbit coupling, which is strong on Ru, and can change or remove the moments, and with them the order and any gap."]}, "run_times": {"this_property": ["r²SCAN single point, 10 runs (24 atoms, spin-polarised): from 10 s to 22 s (both of those: 54 k-points) on 16 vCPUs, summing to 2.9 min.", "UppASD, classical Heisenberg Monte Carlo temperature scan with the model's ground state (2 spins and 8 couplings per cell, supercells of some thousands of spins): 22 s on 16 vCPUs (AMD EPYC).", "Together these used 51 vCPU-minutes."]}}